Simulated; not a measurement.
{"formula": "ScTi2Mo", "space_group": "P4/mmm", "property": "orbital make-up of the electronic states", "method": {"name": "r²SCAN, with Löwdin's projections of the states", "program": "our DFT code", "known_error": "In our tests on 61 crystals, our DFT code and VASP agreed within 0.05 eV on a centre and 1 point on a share nine times in ten, but another choice of orbitals often changes a share by 10 to 60% of itself, and typically moves a centre by 0.1 eV, or by 0.3 for an early metal's d and 0.7 for a metal's p."}, "notes": ["Our DFT code projects the states on free atoms' orbitals, made orthogonal by Löwdin's method, and our own script averages over energy, so counts and shares are approximate.", "A shell's centre is the mean energy of the middle 80% of its filled states, over all its element's atoms, and its marks are the means around their 10% and 90% points. Its count includes its share of the bonds, so a formally empty shell has one too.", "Energies are from the Fermi level, and states are counted down to −17 eV. A shell may have gaps between its marks, so its centre is a mean and needn't be a level. Weight in a distant band can pull a mark far out, and the centre too.", "Densities of states are of both spins, and are converged to about 5%, except beside narrow peaks and in dips. Those at the Fermi level are averaged over about 0.1 eV, so beside a steep edge they take in its tail.", "The rest of the states lies in shells that aren't named, such as most elements' outer s, or in no orbital, as between the atoms. Most metals' empty p shells aren't projected on, so their neighbours' counts and shares take in part of that weight.", "The d shell of Sc is wide enough to take in part of the neighbours' states, so its weight in the filled states and at the Fermi level can be too high."], "caution": "The crystal's structure or ground state is in some doubt; see the notes after the results.", "structure": {"cell": {"a": 3.261, "c": 6.964}, "sites": [["Sc", "1a", 0, 0, 0], ["Ti", "2h", 0.5, 0.5, 0.2983], ["Mo", "1b", 0, 0, 0.5]], "relaxed_in": "r²SCAN", "starting_structure": "a calculated one from the Alexandria database"}, "values": {"filled_shells": {"Sc 3d": {"electrons_per_atom": 1.8, "centre_eV": -1.09, "lower_mark_eV": -2.6, "upper_mark_eV": -0.2}, "Ti 3d": {"electrons_per_atom": 2.9, "centre_eV": -1.32, "lower_mark_eV": -2.9, "upper_mark_eV": -0.2}, "Mo 4d": {"electrons_per_atom": 5.5, "centre_eV": -1.81, "lower_mark_eV": -3.1, "upper_mark_eV": -0.6}}, "states_at_the_fermi_level_per_eV_per_atom": 0.89, "mean_states_per_eV_per_atom_in_ranges_from_the_fermi_level": {"−1.5 to 0 eV": 1.35, "−0.3 to 0 eV": 1.28, "0 to 0.3 eV": 0.87, "0 to 1.5 eV": 1.09}, "shares_at_the_fermi_level_percent": {"Ti 3d": 44, "Mo 4d": 21, "Sc 3d": 19, "the rest": 16}, "states_at_the_fermi_level_per_eV_per_atom_of_its_element": {"Sc 3d": 0.69, "Ti 3d": 0.78, "Mo 4d": 0.76}}, "ground_state": {"method": "r²SCAN", "program": "our DFT code", "energy_above_hull_meV_per_atom": 70, "magnetic_order": "ferrimagnetic", "kind_of_order_is_decided_in_this_method": false}, "notes_on_the_results": {"notes": ["Within 1.5 eV of the Fermi level the density of states, per eV and atom and averaged over about 0.1 eV, is highest (1.68) at −1.10 eV. It stays above half of that from −1.78 to +0.03 eV, which reaches beyond those 1.5 eV. Within 1.5 eV of the Fermi level it is lowest (0.81) at +0.10 eV.", "The remaining notes are on the crystal's structure and ground state.", "The magnetic order is undecided, since the lowest states are too close to rank with confidence. DFT often gives a metal weak moments that the real one lacks, so this one's may not be real."]}, "run_times": {"this_property": ["Our DFT code, r²SCAN single point with density of states (4 atoms, 605 k-points, 4,000-point k-mesh for the density of states, spin-polarised): 47 s on 4 vCPUs (AMD EPYC)."]}}